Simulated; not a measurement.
{"formula": "WB3", "space_group": "R-3m", "property": "Raman spectrum", "method": {"name": "harmonic modes at Γ, from force constants by perturbation theory in r²SCAN", "program": "The DFT code, with our own scripts for the modes and their symmetries", "known_error": "In our tests on 8 metals, half of 23 measured Raman lines were met within 2.1%, but three were 13 to 15% off."}, "notes": ["Only a few kinds of bond are examined in naming a mode's motion, so it may also stretch others.", "The lines' areas aren't calculated.", "The k-points can move a metal's low modes far: in our tests a denser mesh raised one by half in one metal, and made a large imaginary one real in another.", "The values leave out spin–orbit coupling."], "caution": "Some of these results are doubtful; see the notes after them.", "values": {"lines_allowed_by_symmetry": 6, "strongest_line_cm-1": null, "strongest_line_percent_of_area": null, "strongest_line_efficiency_1e-9_per_cm_per_sr": null, "total_efficiency_1e-9_per_cm_per_sr": null, "lines": [{"frequency_cm-1": 193, "symmetry": "Eg", "kinetic_energy_and_motion": "W 100%"}, {"frequency_cm-1": 196, "symmetry": "A1g", "kinetic_energy_and_motion": "W 100%"}, {"frequency_cm-1": 544, "symmetry": "Eg", "kinetic_energy_and_motion": "B 100%"}, {"frequency_cm-1": 771, "symmetry": "Eg", "kinetic_energy_and_motion": "B 100%; stretches B–B"}, {"frequency_cm-1": 949, "symmetry": "Eg", "kinetic_energy_and_motion": "B 100%; stretches B–B"}, {"frequency_cm-1": 983, "symmetry": "A1g", "kinetic_energy_and_motion": "B 100%; stretches B–B"}], "optical_modes_by_where_symmetry_allows_them": {"Raman": "2A1g + 4Eg", "infrared": "2A2u + 3Eu", "neither Raman nor infrared": "A1u + 2A2g"}}, "structure": {"cell": {"a": 5.197, "c": 9.378}, "sites": [["W", "6c", 0, 0, 0.166], ["B", "18f", 0.3351, 0, 0]], "relaxed_in": "r²SCAN", "starting_structure": "a calculated one from the Open Quantum Materials Database"}, "ground_state": {"method": "r²SCAN", "program": "dft", "energy_above_hull_meV_per_atom": 0, "magnetic_order": "none"}, "notes_on_the_results": {"notes": ["In r²SCAN the crystal has no gap, so any laser would be in resonance.", "A separate calculation of its harmonic spectrum, by frozen waves, found no imaginary mode at its own wavevectors."]}, "run_times": {"this_property": ["r²SCAN DFPT Γ-point phonons with their ground state (8 atoms, 1,350 k-points): 62 s on 16 vCPUs (AMD EPYC)."]}}